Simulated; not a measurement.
{"series": "Responses to fields and strains: Hf0.5Zr0.5O2 with 2 La on cation sites, 2 X on cation sites and 2 anion vacancies, in a cell of 32 formula units, stress-free", "what_changes": "the element X", "about": "These values are gathered from the members' own records, and the series may have further members that aren't given here. A pair of members is compared in the methods that have both. The methods disagree on it if two put it in opposite orders, each by more than any stated margin, and it's otherwise too close to tell if one is within that margin. Signs are counted likewise. A percentage is null where the mean size is within the margin. Agreement between methods doesn't show that they're right.", "quantities": [{"quantity": "the polar phase's mean static permittivity", "methods_and_checks": ["DFT, for one domain at 0 K, from structures that the learned potential PET-MAD proposed. Each functional has its own relaxations. Against measurements, the static permittivity of stress-free cells in r²SCAN+rVV10 had errors of −31 to +145% (8 values) in HfO2 and its alloys and −11 to +27% (6 values) in ZrO2 and its alloys."], "members": [{"member": "Al", "note": "In every method the polar cell lies 32 to 36% of the way from the pure phase to the tetragonal phase, so its piezoelectric constants can be far from an undistorted one's.", "r²SCAN+rVV10": 29.2, "r²SCAN": 29.3, "PBEsol": 30.1, "LDA": 36.5, "HSE06": 27.8}, {"member": "Y", "r²SCAN+rVV10": 24.2, "r²SCAN": 25.0, "PBEsol": 25.7, "LDA": 24.7, "HSE06": 24.3}, {"member": "Gd", "r²SCAN+rVV10": 24.2, "r²SCAN": 25.1, "PBEsol": 25.8, "LDA": 24.6, "HSE06": 24.4}, {"member": "Ga", "r²SCAN+rVV10": 23.1, "r²SCAN": 23.9, "PBEsol": 24.4, "LDA": 23.2, "HSE06": 23.1}, {"member": "Sc", "note": "In every method the polar cell lies 30 to 34% of the way from the pure phase to the tetragonal phase, so its piezoelectric constants can be far from an undistorted one's.", "r²SCAN+rVV10": 25.7, "r²SCAN": 26.4, "PBEsol": 27.4, "LDA": 26.1, "HSE06": 25.3}], "agreement": {"margin": 0.3, "all methods": {"on_each_member's_sign": {"agree": 5, "disagree": 0}, "on_each_pair's_order": {"agree": 9, "disagree": 0, "too_close_to_tell": 1}}, "r²SCAN against r²SCAN+rVV10": {"on_each_member's_sign": {"agree": 5, "disagree": 0}, "on_each_pair's_order": {"agree": 9, "disagree": 0, "too_close_to_tell": 1}, "mean_difference": 0.66, "mean_absolute_difference_as_percent_of_the_mean_size": 2.6, "mean_absolute_difference_in_changes_between_members_as_percent_of_their_mean_size": 12.4}, "PBEsol against r²SCAN+rVV10": {"on_each_member's_sign": {"agree": 5, "disagree": 0}, "on_each_pair's_order": {"agree": 9, "disagree": 0, "too_close_to_tell": 1}, "mean_difference": 1.4, "mean_absolute_difference_as_percent_of_the_mean_size": 5.5, "mean_absolute_difference_in_changes_between_members_as_percent_of_their_mean_size": 13.9}, "LDA against r²SCAN+rVV10": {"on_each_member's_sign": {"agree": 5, "disagree": 0}, "on_each_pair's_order": {"agree": 9, "disagree": 0, "too_close_to_tell": 1}, "mean_difference": 1.74, "mean_absolute_difference_as_percent_of_the_mean_size": 6.9, "mean_absolute_difference_in_changes_between_members_as_percent_of_their_mean_size": 105.8}, "HSE06 against r²SCAN+rVV10": {"on_each_member's_sign": {"agree": 5, "disagree": 0}, "on_each_pair's_order": {"agree": 9, "disagree": 0, "too_close_to_tell": 1}, "mean_difference": -0.3, "mean_absolute_difference_as_percent_of_the_mean_size": 1.7, "mean_absolute_difference_in_changes_between_members_as_percent_of_their_mean_size": 27.0}}}, {"quantity": "the polar phase's e33, in C/m²", "methods_and_checks": ["DFT, for one domain at 0 K, from structures that the learned potential PET-MAD proposed. Each functional has its own relaxations. Signs are for an axis along the polarisation, as counted from the fluorite structure. This quantity wasn't checked against measurements in HfO2 or ZrO2."], "members": [{"member": "Al", "note": "In every method the polar cell lies 32 to 36% of the way from the pure phase to the tetragonal phase, so its piezoelectric constants can be far from an undistorted one's.", "r²SCAN": -1.48, "PBEsol": -1.55, "LDA": -1.88, "HSE06": -1.46}, {"member": "Y", "r²SCAN": -0.81, "PBEsol": -0.88, "LDA": -1.09, "HSE06": -0.72}, {"member": "Gd", "r²SCAN": -0.83, "PBEsol": -0.9, "LDA": -1.14, "HSE06": -0.75}, {"member": "Ga", "r²SCAN": -1.22, "PBEsol": -1.24, "LDA": -1.46, "HSE06": -1.16}, {"member": "Sc", "note": "In every method the polar cell lies 30 to 34% of the way from the pure phase to the tetragonal phase, so its piezoelectric constants can be far from an undistorted one's.", "r²SCAN": -0.56, "PBEsol": -0.48, "LDA": -0.28, "HSE06": -0.54}]}, {"quantity": "the polar phase's d33 with its plane clamped, in pm/V", "methods_and_checks": ["DFT, for one domain at 0 K, from structures that the learned potential PET-MAD proposed. Each functional has its own relaxations. Signs are for an axis along the polarisation, as counted from the fluorite structure. This quantity wasn't checked against measurements in HfO2 or ZrO2."], "members": [{"member": "Al", "note": "In every method the polar cell lies 32 to 36% of the way from the pure phase to the tetragonal phase, so its piezoelectric constants can be far from an undistorted one's.", "r²SCAN": -4.0, "PBEsol": -4.37, "LDA": -4.94, "HSE06": -3.91}, {"member": "Y", "r²SCAN": -2.12, "PBEsol": -2.43, "LDA": -2.91, "HSE06": -1.85}, {"member": "Gd", "r²SCAN": -2.18, "PBEsol": -2.49, "LDA": -3.06, "HSE06": -1.91}, {"member": "Ga", "r²SCAN": -3.59, "PBEsol": -3.76, "LDA": -4.26, "HSE06": -3.32}, {"member": "Sc", "note": "In every method the polar cell lies 30 to 34% of the way from the pure phase to the tetragonal phase, so its piezoelectric constants can be far from an undistorted one's.", "PBEsol": -1.1, "LDA": -0.41, "HSE06": -1.36}]}, {"quantity": "the tetragonal phase's mean static permittivity", "methods_and_checks": ["DFT, for one domain at 0 K, from structures that the learned potential PET-MAD proposed. Each functional has its own relaxations. Against measurements, the static permittivity of stress-free cells in r²SCAN+rVV10 had errors of −31 to +145% (8 values) in HfO2 and its alloys and −11 to +27% (6 values) in ZrO2 and its alloys."], "members": [{"member": "Al", "note": "In every method the tetragonal cell has distorted with the cell's own period, and only 52 to 57% of the Hf and Zr that could have eight bonds keep them. That can halve its permittivity.", "r²SCAN+rVV10": 29.5, "r²SCAN": 30.4, "PBEsol": 32.3, "LDA": 28.4, "HSE06": 29.4}, {"member": "Y", "note": "In r²SCAN and HSE06 the tetragonal cell has distorted with the cell's own period, and only 67% of the Hf and Zr that could have eight bonds keep them. That can halve its permittivity. The other methods are in a less distorted form.", "r²SCAN+rVV10": 38.2, "r²SCAN": 40.3, "PBEsol": 40.3, "LDA": 34.2, "HSE06": 37.7}, {"member": "Gd", "note": "In every method the tetragonal cell has distorted with the cell's own period, and only 43 to 76% of the Hf and Zr that could have eight bonds keep them. That can halve its permittivity.", "r²SCAN+rVV10": 37.7, "r²SCAN": 39.3, "PBEsol": 39.2, "LDA": 34.5, "HSE06": 37.4}, {"member": "Ga", "note": "In every method the tetragonal cell has distorted with the cell's own period, and only 57 to 76% of the Hf and Zr that could have eight bonds keep them. That can halve its permittivity. In r²SCAN+rVV10 the tetragonal cell would deform if it were wholly free, so its permittivity is only that of a held cell. The other methods weren't tested for that.", "PBEsol": 33.4, "LDA": 31.6, "HSE06": 32.1}, {"member": "Sc", "note": "In every method the tetragonal cell has distorted with the cell's own period, and only 62 to 71% of the Hf and Zr that could have eight bonds keep them. That can halve its permittivity.", "r²SCAN+rVV10": 32.6, "r²SCAN": 33.7, "PBEsol": 33.8, "LDA": 32.8, "HSE06": 31.7}]}, {"quantity": "the monoclinic phase's mean static permittivity", "methods_and_checks": ["DFT, for one domain at 0 K, from structures that the learned potential PET-MAD proposed. Each functional has its own relaxations. Against measurements, the static permittivity of stress-free cells in r²SCAN+rVV10 had errors of −31 to +145% (8 values) in HfO2 and its alloys and −11 to +27% (6 values) in ZrO2 and its alloys."], "members": [{"member": "Al", "r²SCAN+rVV10": 20.2, "r²SCAN": 20.9, "PBEsol": 21.2, "LDA": 20.0, "HSE06": 19.7}, {"member": "Y", "r²SCAN+rVV10": 19.5, "r²SCAN": 20.0, "PBEsol": 20.5, "LDA": 19.3, "HSE06": 19.2}, {"member": "Gd", "r²SCAN+rVV10": 19.6, "r²SCAN": 20.2, "PBEsol": 20.6, "LDA": 19.4, "HSE06": 19.5}, {"member": "Ga", "r²SCAN+rVV10": 21.6, "r²SCAN": 21.5, "PBEsol": 21.4, "LDA": 21.2, "HSE06": 19.5}, {"member": "Sc", "r²SCAN+rVV10": 19.5, "r²SCAN": 19.4, "PBEsol": 19.8, "LDA": 19.0, "HSE06": 18.6}], "agreement": {"margin": 0.2, "all methods": {"on_each_member's_sign": {"agree": 5, "disagree": 0}, "on_each_pair's_order": {"agree": 4, "disagree": 0, "too_close_to_tell": 6}}, "r²SCAN against r²SCAN+rVV10": {"on_each_member's_sign": {"agree": 5, "disagree": 0}, "on_each_pair's_order": {"agree": 7, "disagree": 0, "too_close_to_tell": 3}, "mean_difference": 0.32, "mean_absolute_difference_as_percent_of_the_mean_size": 2.0, "mean_absolute_difference_in_changes_between_members_as_percent_of_their_mean_size": 46.9}, "PBEsol against r²SCAN+rVV10": {"on_each_member's_sign": {"agree": 5, "disagree": 0}, "on_each_pair's_order": {"agree": 6, "disagree": 0, "too_close_to_tell": 4}, "mean_difference": 0.62, "mean_absolute_difference_as_percent_of_the_mean_size": 3.5, "mean_absolute_difference_in_changes_between_members_as_percent_of_their_mean_size": 63.3}, "LDA against r²SCAN+rVV10": {"on_each_member's_sign": {"agree": 5, "disagree": 0}, "on_each_pair's_order": {"agree": 7, "disagree": 0, "too_close_to_tell": 3}, "mean_difference": -0.3, "mean_absolute_difference_as_percent_of_the_mean_size": 1.5, "mean_absolute_difference_in_changes_between_members_as_percent_of_their_mean_size": 16.3}, "HSE06 against r²SCAN+rVV10": {"on_each_member's_sign": {"agree": 5, "disagree": 0}, "on_each_pair's_order": {"agree": 4, "disagree": 0, "too_close_to_tell": 6}, "mean_difference": -0.78, "mean_absolute_difference_as_percent_of_the_mean_size": 3.9, "mean_absolute_difference_in_changes_between_members_as_percent_of_their_mean_size": 93.9}}}]}